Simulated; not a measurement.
{"formula": "FeO(OH)", "space_group": "Pnma", "property": "surface energy and band edges", "of": {"face": "(1 0 1)", "termination": "half a plane of O2H2, with H at 0.75 Å beneath it as cut"}, "method": {"name": "r²SCAN+U (U = 2.5 eV on Fe) on a slab, with HSE06 for the band edges that are marked so", "program": "dft"}, "notes": ["The cut leaves half of one plane on each side, and a face that ends in a whole plane can have very different values.", "The cut breaks 6.0 Fe–O (1.93 Å) bonds per nm², besides 12.0 O–H (1.79 Å) contacts, for the two new faces together.", "With a U, the d or f electrons at a face may have several states, and no other was sought.", "The slab is bare and stoichiometric. A learned potential (PET-OMat) chose its cut and starting positions, from which r²SCAN+U relaxed it, with its middle held.", "The remaining notes are on the crystal's structure and ground state.", "In our tests on oxides, the gap in r²SCAN with a U missed measured ones by 0.5 eV on average, and was about as often too wide as too narrow.", "r²SCAN+U can choose the wrong magnetic order, or give one to a crystal that really has none."], "caution": "Some of these results are doubtful; see the notes after them.", "values": {"surface_energy_J_per_m2": null, "ionisation_energy_eV": null, "electron_affinity_eV": null}, "structure": {"cell": {"a": 9.986, "b": 3.027, "c": 4.615}, "sites": [["Fe", "4c", 0.1464, 0.25, 0.0522], ["O", "4c", 0.3013, 0.25, 0.8001], ["O", "4c", 0.4458, 0.25, 0.3038], ["H", "4c", 0.414, 0.25, 0.1021]], "relaxed_in": "r²SCAN+U (U = 2.5 eV on Fe)", "starting_structure": "a measured one from the Crystallography Open Database", "slab": {"atoms": 80, "thickness_A": 20.9, "surface_cell": {"a": 3.03, "b": 11.0, "gamma": 90.0}}}, "ground_state": {"method": "r²SCAN+U", "program": "dft", "energy_above_hull_meV_per_atom": 0, "magnetic_order": "antiferromagnetic"}, "notes_on_the_results": {"notes": ["The slab, or the cell that it's set against, may not have kept the crystal's state of spins and orbitals, since the slab has under a quarter of that cell's gap. So its figures are unreliable, and none is given as a value."], "on_the_method": {"known_error": "None applies, since it gives no value."}}, "run_times": {"this_property": ["The learned potential PET-OMat, first guess at the structure, which DFT may not use (16 atoms): 12 s on 4 vCPUs (AMD EPYC).", "The learned potential PET-OMat, screening and relaxations of candidate slabs, 4 runs: from 98 s (at most 96 atoms, 1 face) to 6.7 min (at most 96 atoms, 12 faces) on 16 vCPUs, summing to 15 min.", "r²SCAN+U relaxation in a fixed cell, 10 runs (spin-polarised, cell with vacuum): from 44 s (32 atoms, 24 k-points, 6 steps) to 8.0 min (80 atoms, 48 k-points, 6 steps) on 16 vCPUs (Intel Xeon), summing to 32 min.", "r²SCAN+U single point, 13 runs (spin-polarised): from 20 s (16 atoms, 240 k-points) to 10 min (80 atoms, 90 k-points, cell with vacuum) on 16 vCPUs, summing to 31 min.", "r²SCAN+U single point, 2 runs (spin-polarised): 24 s (16 atoms, 105 k-points) and 35 s (32 atoms, 12 k-points, cell with vacuum) on 4 vCPUs (Intel Xeon).", "r²SCAN+U single point with band energies, 3 runs (spin-polarised, cell with vacuum): from 1.8 min (48 atoms, 35 k-points, bands at 37 k-points) to 6.1 min (80 atoms, 90 k-points, bands at 23 k-points) on 16 vCPUs (Intel Xeon), summing to 10 min.", "r²SCAN+U single point with band energies (16 atoms, 64 k-points, bands at 1 k-point, spin-polarised): 21 s on 4 vCPUs (Intel Xeon).", "HSE06 single point with band energies (16 atoms, 64 k-points, bands at 1 k-point, spin-polarised): 46 s on 16 vCPUs (AMD EPYC).", "HSE06 single point, 4 runs (spin-polarised, cell with vacuum): from 61 s (32 atoms, 12 k-points) to 5.0 min (48 atoms, 14 k-points) on 16 vCPUs (Intel Xeon), summing to 14 min.", "Together these used 28 vCPU-hours.", "These runs were for 4 cuts of its faces together."]}}